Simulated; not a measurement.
{"formula": "Na2BeB2O5", "space_group": "C2/c", "property": "point defect", "of": {"defect": "interstitial Be"}, "method": {"name": "r²SCAN supercell at one k-point, searched from several starting structures in PBEsol, corrected for its size, and set against HSE06's band edges", "program": "VASP 6.6.1, with our DFT code for the band edges and the permittivity, and pydefect 0.10.1 for the correction"}, "notes": ["Charges from +2 to −2 were calculated, in a supercell of 80 atoms whose images lie 9.7 Å apart. There, at one mean-value k-point, away from Γ, VASP relaxed eleven defect structures with PBEsol, and then, with r²SCAN, the best at each charge that the defect held. A relaxation stops, often at its first step in the second functional, once it is predicted to gain under 4 meV more in the first or 8 meV in the second, and that gain is counted. One that runs out of steps may have up to 50 meV left. The size correction (after Kumagai and Oba) uses a static permittivity of 4.6 to 6.1 by axis.", "The remaining notes are on the crystal's structure and ground state.", "The gap in r²SCAN is typically 20 to 30% too narrow, by our tests."], "caution": "Some of these results are doubtful; see the notes after them.", "structure": {"cell": {"a": 5.782, "b": 8.143, "c": 8.868, "beta": 100.28}, "sites": [["Na", "8f", 0.0148, 0.1948, 0.0749], ["Be", "4e", 0, 0.7904, 0.25], ["B", "8f", 0.1652, 0.4928, 0.6768], ["O", "4e", 0, 0.4267, 0.25], ["O", "8f", 0.1559, 0.3277, 0.6588], ["O", "8f", 0.1697, 0.0888, 0.8722]], "relaxed_in": "r²SCAN", "starting_structure": "a measured one from the Crystallography Open Database"}, "values": {"host_band_gap_eV": 6.76, "stable_charges": [2, 0, -1], "transition_levels": [{"charges": "+2/0", "above_valence_band_eV": 4.52, "below_conduction_band_eV": 2.24}, {"charges": "0/-1", "above_valence_band_eV": 6.53, "below_conduction_band_eV": 0.23}], "formation_energy_with_fermi_level_at_valence_band_top_eV": {"+2": -4.95, "+1": 0.28, "0": 4.08, "-1": 10.61, "-2": 17.66}, "formation_energy_with_fermi_level_in_mid_gap_eV": 1.81, "growth_for_these_energies": {"favours_the_defect": "most", "chemical_potentials_from_elements_at_0_K_eV": {"Be": -1.23}, "in_equilibrium_with": ["solid BeO from the Materials Project", "solid B₆O from the Materials Project", "solid Na₄B₂O₅ from the Materials Project"]}, "opposite_growth": {"chemical_potentials_from_elements_at_0_K_eV": {"Be": -5.0}, "in_equilibrium_with": ["O₂ gas at 1000 K and 1 bar", "solid NaBO₂ from the Materials Project"], "adds_to_formation_energy_eV": 3.77}, "unpaired_electrons": {"+2": 0, "0": 0, "-1": 1}, "capture_of_a_carrier": {"charge_before": -1, "captures": "hole", "zero_phonon_line_eV": 6.53, "relaxation_energy_eV": 1.62, "mean_phonon_energy_meV": 91, "huang_rhys_factor": 17.7, "classical_barrier_to_nonradiative_capture_eV": 3.73, "emission_peak_if_radiative_eV": 4.91, "emission_width_at_300_K_eV": 0.93}}, "ground_state": {"method": "r²SCAN", "program": "our DFT code", "energy_above_hull_meV_per_atom": 0, "magnetic_order": "none"}, "notes_on_the_results": {"notes": ["Aligned by the mean electrostatic potential, HSE06's valence-band top lies 0.84 eV below r²SCAN's, and its conduction-band bottom 0.29 eV above r²SCAN's, whose gap is 5.63 eV with the supercell's settings. Unless it is said below, a deep level stays put while those edges move, so its depth changes by that edge's shift.", "The level (+2/0) takes more than one electron at once (negative U), and there the charge +1 lies 0.72 eV higher.", "At a charge of +2, it has 3 O at 1.55 to 1.58 Å, and one Na atom has moved 1.1 Å away from it. At a charge of 0, it has 2 O at 1.46 to 1.63 Å, and one O atom has moved 1.6 Å off its site. At a charge of −1, with one unpaired electron and 32% of the atoms' spin on one Be, it has 2 O at 1.56 to 1.70 Å and 1 B at 1.78 Å, and one O atom has moved 1.9 Å off its site.", "At a charge of −2 it or the atoms near it can rearrange, but the best such structure that was found misses being stable by 0.29 eV where it comes nearest: it has 1 O at 1.56 Å and 2 B at 1.87 to 1.90 Å, and one B atom has moved 0.7 Å off its site.", "From its element at 0 K, whatever else that would form, it costs 1.23 eV less.", "At a charge of −1 the defect can capture a hole from the valence-band top, which frees 6.53 eV. The atoms then move, by 3.8 amu^½ Å in mass-weighted distance, and give 1.62 eV to phonons, so the emission peaks at 4.91 eV. Of that relaxation, 0.49 eV is the correction for the cell's size, mostly for the ions' polarisation beyond it. The motion and its forces are only those within the cell. By the forces that set off that motion, the phonons' mean energy is 91 meV, and so the Huang–Rhys factor is 18. That makes the band 0.90 eV wide at half its height in the cold, and 0.93 eV at 300 K. The two states' parabolas cross 3.7 eV up, which is the classical barrier to capture without light. Any error in HSE06's gap passes into these energies. Stiff modes rule the phonons' mean energy, so the Huang–Rhys factor is a lower bound. The hole is taken from its band's edge, though by this method it first traps itself in this crystal, by 1.08 eV, which would lower the zero-phonon line by as much. In our tests in GaN, this method's emission peaks were 0.15 to 0.9 eV too low.", "At a charge of −1 the defect has more electrons than its kind usually holds. The extra electrons may be trapped on the host's atoms beside it, and no run shows whether they would be lower if trapped far away.", "O₂ is taken as no richer than at 1000 K and 1 bar, and all else is at 0 K. With the Fermi level less than 2.48 eV above the valence-band top its energy is below zero, so it would form until it had pushed the Fermi level back.", "The size correction reaches 1.6 eV, so the energy at a charge of +2 is less sure. The level (0/−1) lies inside r²SCAN's own conduction band, and would leave the gap if it moved with that edge to HSE06's. By this method, the last electron at a charge of −1 is bound hardly more deeply, if at all, than one that traps itself in the perfect crystal, which gains 0.39 eV with its self-interaction avoided. So it may belong or pass to the host, and that charge may not be stable. Each charge's spin was chosen at a k-point that splits degenerate levels, and in PBEsol unless another came close there, so a higher one may be the true one. Only its likeliest places were calculated, so a lower one may have been missed. Only the nearest neighbours are listed, so longer bonds may be left out. HSE06 often makes so wide a gap too narrow, by a few tenths of an eV or, in the widest, by over 2 eV, so levels may lie further from one edge or both than is given, and one just inside the true gap may be missed. The edges' error also passes into the formation energies of charged states, and of those with a shallow or localised carrier."], "on_the_method": {"known_error": "This sort of defect wasn't checked systematically, but donors' levels deeper than 0.1 eV were 0.4 eV from measured ones on average, and anion vacancies' 0.6 eV; formation energies were 0.5 eV off for Schottky and Frenkel pairs, nearly all in halides, and a like calculation of neutral oxygen vacancies was 0.8 eV off."}}, "run_times": {"this_property": ["Our DFT code, r²SCAN single point (20 atoms, 42 k-points): 16 s on 4 vCPUs (Intel Xeon).", "Our DFT code, HSE06 single point with band energies (20 atoms, 30 k-points, bands at 2 k-points): 78 s on 16 vCPUs (Intel Xeon).", "Our DFT code, r²SCAN single point with band energies (20 atoms, 108 k-points, bands at 4 k-points): 22 s on 4 vCPUs (Intel Xeon).", "Our DFT code, r²SCAN DFPT Γ-point phonons, permittivity and Born charges with their ground state (20 atoms, 42 k-points, further k-points of its own for the field's response): 41 s on 16 vCPUs (Intel Xeon).", "pydefect, finite-size charge corrections, 14 runs: 1 to 3 s each on 4 vCPUs, summing to 28 s.", "Its runs, timed or not, include those on the perfect crystal, and any on an element, but not those behind its hull of competing phases."]}}